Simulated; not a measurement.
{"formula": "Ag2ZnSnTe4", "space_group": "I-4", "property": "point defect", "of": {"defect": "Al on Sn's site"}, "method": {"name": "HSE06 supercell at one k-point, with the atoms held where r²SCAN+rVV10 left them after a search in PBEsol, and corrected for its size", "program": "VASP 6.6.1, with our DFT code for the band gap and the permittivities, and pydefect 0.10.1 for the correction"}, "notes": ["Charges from +1 to −1 were calculated, in a supercell of 48 atoms whose images lie 11.8 Å apart. There, at one mean-value k-point, away from Γ, VASP relaxed eight defect structures with PBEsol, and then, with r²SCAN+rVV10, the best at each charge that the defect held. A relaxation stops, often at its first step in the second functional, once it is predicted to gain under 4 meV more in the first or 8 meV in the second, and that gain is counted. One that runs out of steps may have up to 50 meV left. The size correction (after Kumagai and Oba) uses a static permittivity of 11.2 to 11.9 by axis, from our DFT code's perturbation theory with r²SCAN. That functional gives this crystal a direct gap of only 0.45 eV, so the permittivity is a rough one, from a coarse k-mesh that avoids the points of high symmetry.", "Only the nearest neighbours are listed, so longer bonds may be left out.", "A shallow level's depth isn't the hybrid's own, since the model takes its mass and permittivity from the study in r²SCAN.", "The remaining notes are on the crystal's structure and ground state.", "The ground state's two gaps alone don't show whether spin–orbit coupling has inverted the bands.", "r²SCAN+rVV10 puts Cu's and Ag's filled d levels too high, so such a compound's gap is typically 0.6 to 1.1 eV too narrow, and can close.", "With spin–orbit coupling a gap in r²SCAN+rVV10 is usually too narrow, unless the bands are inverted, so it needn't be nearer the real one than the gap without."], "caution": "Some of these results are doubtful; see the notes after them.", "structure": {"cell": {"a": 6.388, "c": 12.38}, "sites": [["Ag", "2a", 0, 0, 0], ["Ag", "2c", 0, 0.5, 0.25], ["Zn", "2b", 0, 0, 0.5], ["Sn", "2d", 0, 0.5, 0.75], ["Te", "8g", 0.241, 0.2419, 0.3806]], "relaxed_in": "r²SCAN+rVV10", "starting_structure": "a calculated one, made by putting other elements into a structure from the Materials Project or the Crystallography Open Database and relaxing it with the learned potential PET-OMat"}, "values": {"host_band_gap_eV": 0.88, "stable_charges": [0, -1], "transition_levels": [{"charges": "0/-1", "above_valence_band_eV": 0.04, "below_conduction_band_eV": 0.84, "kind": "shallow acceptor"}]}, "ground_state": {"method": "r²SCAN+rVV10", "program": "our DFT code", "energy_above_hull_meV_per_atom": 18, "magnetic_order": "none"}, "notes_on_the_results": {"notes": ["VASP then ran HSE06 on two of the defect's structures and on the perfect cell, with the atoms held. Those are the states that were stable in r²SCAN or might become so, and the hybrid hasn't tested any other charge. The valence-band top is the perfect cell's highest level, moved by r²SCAN's step from its k-point to the true top, and the gap of 0.9 eV is HSE06's by our DFT code. These values leave out spin–orbit coupling, which narrows the ground state's gap by 0.18 eV.", "As the Fermi level rises through the gap, the defect's charge goes from 0 to −1. (0/−1) is shallow: no deeper state of its hole was found, and a hydrogen-like model with a calculated band mass of 0.41 free-electron masses binds it by roughly 0.043 eV. No positive state was found to be stable in the gap.", "Counting from the valence-band top, the study from r²SCAN+rVV10's energies, in the same gap, has (0/−1) shallow, about 0.043 eV from the valence-band top by a hydrogen-like model.", "At a charge of −1, it has 4 Te at 2.63 Å, where Sn had 4 Te at 2.78 Å.", "In HSE06 some of the charge is in a band at a charge of 0, so that state is left out.", "These further numbers aren't settled. A state at a charge of 0 isn't counted, since some of the charge is in a band. If it is counted, then by HSE06's own states, at 0 and −1, (0/−1) lies 0.00 eV above the valence-band top. The energy of so spread a hole depends on the cell. At its one k-point, the perfect crystal's highest filled level lies 0.22 eV below the valence-band top, and the hole gains up to 0.09 eV by exchange with itself."], "on_the_method": {"known_error": "Only two deep acceptors' levels were checked, which were 0.06 and 0.13 eV deeper than measured."}}, "run_times": {"this_property": ["Our DFT code, r²SCAN single point, 2 runs (8 atoms): 10 s (36 k-points) and 22 s (144 k-points) on 4 vCPUs.", "Our DFT code, r²SCAN single point with band energies, 2 runs (8 atoms, 5×5×5 k-mesh): 15 s (bands at 3 k-points) and 41 s (bands at 80 k-points) on 4 vCPUs.", "Our DFT code, HSE06 single point with band energies (8 atoms, 75 k-points, bands at 1 k-point): 80 s on 16 vCPUs (AMD EPYC).", "Our DFT code, HSE06 single point (8 atoms, 75 k-points): 65 s on 16 vCPUs (AMD EPYC).", "Our DFT code, r²SCAN single point with band energies (8 atoms, 75 k-points, bands at 4 k-points): 7 s on 4 vCPUs (Intel Xeon 6975P-C).", "Our DFT code, r²SCAN DFPT permittivity and Born charges with their ground state (8 atoms, 32 k-points): 1.8 min on 16 vCPUs (AMD EPYC).", "Our DFT code, r²SCAN DFPT Γ-point phonons with their ground state (8 atoms, 32 k-points): 62 min on 4 vCPUs (Intel Xeon Platinum 8488C).", "pydefect, finite-size charge corrections, 8 runs: 3 s each on 4 vCPUs (AMD EPYC), summing to 24 s.", "Its runs, timed or not, include those on the perfect crystal, and the semilocal search for the defect's structures."]}}